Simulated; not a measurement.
{"formula": "PrAsTe", "space_group": "Pnma", "property": "electronic permittivity and Born charges", "method": {"name": "HSE06 perturbation theory, with the ions held, on the structure from r²SCAN+rVV10", "program": "our DFT code", "known_error": "In our tests of HSE06 on 19 crystals without moments, the electronic permittivity was typically 2% from the measured one, and at worst 35% too low, but no tested crystal had 4f in the core."}, "notes": ["The structure's stability wasn't tested in HSE06.", "The values leave out spin–orbit coupling.", "The remaining notes are on the crystal's structure and ground state.", "Pr is calculated as trivalent, with its 4f electrons held in the core, so their moment and levels are left out. Its PAW file is pslibrary's, regenerated with an added f projector that was set by agreement with VASP.", "Without spin–orbit coupling, a narrow gap in r²SCAN+rVV10 of a compound of Sb, Te, Hg or Tl can be too wide as well as too narrow.", "The ground state's values with spin–orbit coupling are our DFT code's without it, plus the changes that VASP finds in r²SCAN, since our DFT code can't add it with our PAW files that hold 4f electrons in the core."], "caution": "Some of these results are doubtful; see the notes after them.", "structure": {"cell": {"a": 7.792, "b": 4.141, "c": 10.254}, "sites": [["Pr", "4c", 0.2258, 0.25, 0.1579], ["As", "4c", 0.0908, 0.25, 0.4617], ["Te", "4c", 0.0904, 0.25, 0.8516]], "relaxed_in": "r²SCAN+rVV10", "starting_structure": "a measured one from the Crystallography Open Database"}, "values": {"electronic_permittivity": null, "refractive_index": null, "principal_refractive_indices": null, "birefringence": null, "reflectance_below_the_gap": null, "electronic_polarisability_Å3_per_formula_unit": null, "electronic_permittivity_tensor": null, "born_charges_e": null}, "ground_state": {"method": "r²SCAN+rVV10", "program": "our DFT code", "energy_above_hull_meV_per_atom": 0, "magnetic_order_without_4f_moments": "none"}, "notes_on_the_results": {"notes": ["The numbers that follow are only as calculated, and are too unsure to count as results. The response to a field didn't converge with the k-points of our usual mesh, and no finer one was run.", "Electronic permittivity ε∞, with the ions held: 15.92 along a, 16.44 along b and 12.82 along c, with a mean of 15.06. Well below the gap and above the vibrations, the mean gives a refractive index of 3.881, and the birefringence is 0.474.", "Born charges in e, as means over directions: Pr +3.62 (principal values +3.25, +3.29 and +4.33), As −0.72 (principal values −2.07, −0.13 and +0.05), Te −2.91 (principal values −3.49, −3.16 and −2.07).", "Where the gap without exact exchange is narrow or closed, as it is here, HSE06's electronic permittivity can be far off.", "The remaining notes are on the crystal's structure and ground state.", "Learned potentials relaxed some other structures of this formula and put them higher, and DFT didn't calculate them, so one may still be lower.", "The ground state's band edges weren't searched for again with spin–orbit coupling, so its gap with that may be too wide."]}, "run_times": {"this_property": ["Our DFT code, HSE06 single point (12 atoms, 36 k-points): 2.3 min on 16 vCPUs (Intel Xeon).", "Our DFT code, HSE06 DFPT permittivity and Born charges with their ground state (12 atoms, 36 k-points): 43 min on 32 vCPUs (AMD EPYC).", "Together these used 24 vCPU-hours."]}}